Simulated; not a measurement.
{"material": "amorphous SiO₂/largely crystalline HfO₂ with an oxide layer of 75% W and 25% Ge", "family": "dipole layers between amorphous silica and largely crystalline hafnia", "design": {"dopant": "W", "codopant": "Ge", "share": 25}, "added_cations_1e14_per_cm2": {"Ge": 1.81, "W": 5.44}, "method": "Learned potentials made this structure. NEP89 quenched the two films, and PET-MAD relaxed them, and then, with every mass set to 25 u, melted the middle of the stack at 5000 K, held it at 3200 K for 4.5 ps, cooled it to 1400 K in 9 ps and then to 100 K, and relaxed it. r²SCAN at 500 eV (PAW, Γ point, dipole correction) then relaxed it for up to 12 steps, towards 0.12 eV/Å. Atoms tagged 0 stayed where the potentials put them, and those tagged 2 moved as one body. The undoped stacks' and crystalline oxides' values were calculated beforehand in the DFT code, with the same PAW files. A threshold shift is the vacuum step of a blank, which is the same stack with a layer of HfO₂, less this stack's.", "check_against_measurements": "This method missed its check: for six elements, differences between mean shifts were 0.32 V off, where 0.25 was allowed and predicting no change gives 0.44. That supports a large change's direction, and not its size. The other quantities are unchecked. No measured shift was compared for Ge. No measured shift was compared for W.", "limits": "There is no silicon channel, gate metal or fixed charge, and the layer was put at the interface by hand. The potentials have no explicit long-range electrostatics. PET-MAD's energies favour large dipoles more than r²SCAN's do, so it probably exaggerates differences between layers. The slab's free faces can set its gap. The melt's height is fixed by an assumed volume for each oxide, which the added thickness mostly repeats.", "note": "This is one small glass. Its step scatters from glass to glass by 0.6 to 1.2 V, depending on the layer, so only the mean of many is a prediction. A state's shares are as the DFT code divides it among the atoms, and another division would give other shares.", "zero_of_the_shifts": "The blank only adds HfO₂ to HfO₂, which should shift nothing, yet its vacuum step lies 0.26 ± 0.05 V from that of the stack with no layer, for an unknown cause. So the zero of these shifts is unsure by about that much, and those from the blank were mostly more negative than the measured ones.", "threshold_shift_of_all_cells_V": {"mean": -0.291, "standard_error": 0.09, "cells": 120, "mean_from_the_stack_with_no_layer": -0.028}, "r2SCAN": {"vacuum_step_hafnia_less_silica_eV": -3.374, "slab_gap_eV": 0.807, "highest_filled_state_shares": {"Si": 0.05, "O": 0.95, "Hf": 0.0, "Ge": 0.0, "W": 0.0}, "lowest_empty_state_shares": {"Si": 0.01, "O": 0.4, "Hf": 0.01, "Ge": 0.02, "W": 0.56}, "threshold_shift_V": 1.768, "largest_force_left_eV_per_angstrom": 0.101, "dopants": {"Ge": {"effective_coordination_number": 3.96, "oxygen_bond_angstrom": 1.76, "share_of_its_oxygens_on_Si": 0.25, "share_of_its_oxygens_on_Hf": 0.5}, "W": {"effective_coordination_number": 4.15, "oxygen_bond_angstrom": 1.805, "share_of_its_oxygens_on_Si": 0.09, "share_of_its_oxygens_on_Hf": 0.52}}, "Si_O_Si_bridges": 44, "oxygens_on_one_Si": 9, "O_O_bonds": 0}, "structure_from_the_learned_potentials": {"cell_angstrom": [10.5, 10.5, 31.0], "elements": "Si Si O O Si O O Si O Si Si Si O O O O Si Si O O O O Si O O O O O Si O Si O O O O O Si O Si O Si O O O O O O O O O Si O Si Si Si Si O Si O O O O O Si Si O O O O O O Si O Hf O Hf O O O O O O O O O Hf O Hf Hf O O O O O O Hf Hf O Hf Hf O O O O O O Hf Hf O Hf Hf Hf O O Hf O Hf O O Hf O Hf O O Hf Hf O Hf O O O O O O Hf O O O O Hf O Hf O O Ge O O W O O O O O O O O O W O O O O O W O Ge O W O W O O W O", "tags": "011000010001101000101101010110100101011010111000000101110001111011010101222121111121211212211212111121122221112122212222222212112221112211221111111111111111111111111111111111", "positions_angstrom": [[4.136, 7.156, 6.608], [6.587, 9.633, 12.18], [7.649, 3.777, 11.4], [8.192, 3.64, 8.926], [0.783, 10.255, 6.26], [3.46, 0.611, 9.292], [5.888, 6.121, 8.826], [2.844, 5.595, 12.514], [10.328, 5.417, 8.204], [1.398, 2.364, 6.753], [1.23, 7.497, 6.179], [3.703, 9.542, 16.475], [7.706, 9.007, 11.169], [1.045, 3.868, 6.329], [2.58, 2.576, 10.358], [9.166, 0.664, 9.125], [3.33, 0.616, 7.684], [4.938, 7.411, 9.223], [2.314, 9.582, 15.595], [4.761, 0.127, 7.145], [6.098, 5.214, 13.128], [8.722, 5.164, 13.202], [5.347, 4.935, 7.804], [3.668, 1.094, 12.06], [4.253, 4.158, 8.713], [5.187, 8.929, 12.498], [7.31, 9.97, 7.361], [1.159, 6.638, 10.289], [8.561, 7.638, 10.905], [4.71, 5.647, 6.488], [8.908, 3.738, 10.363], [0.608, 2.029, 8.134], [0.932, 1.259, 5.624], [1.068, 0.559, 10.429], [3.703, 7.352, 8.166], [3.366, 4.974, 11.111], [5.804, 9.42, 7.429], [5.106, 2.96, 10.985], [0.232, 6.107, 11.533], [8.168, 1.87, 6.979], [0.039, 1.439, 9.567], [9.794, 10.191, 6.856], [8.787, 7.492, 18.529], [6.34, 0.698, 11.919], [3.12, 7.206, 12.745], [0.265, 6.257, 5.735], [1.03, 7.616, 7.808], [5.348, 8.243, 6.361], [2.071, 10.156, 7.278], [5.714, 8.797, 8.933], [7.937, 3.423, 7.352], [9.966, 2.568, 10.574], [8.584, 0.428, 7.603], [2.703, 0.749, 10.726], [3.784, 3.638, 10.242], [3.792, 8.368, 11.795], [6.418, 3.913, 7.176], [10.377, 4.962, 6.642], [2.784, 7.264, 5.751], [4.445, 7.377, 10.698], [2.837, 9.508, 11.231], [8.317, 2.07, 20.46], [5.378, 2.407, 13.64], [0.256, 6.779, 8.973], [5.11, 1.808, 12.139], [9.755, 5.062, 10.766], [2.973, 2.084, 7.055], [9.33, 7.542, 9.462], [0.846, 8.879, 5.408], [9.771, 7.363, 11.996], [8.918, 4.305, 6.398], [7.351, 5.162, 12.157], [3.543, 0.348, 25.528], [10.163, 7.346, 24.064], [6.029, 2.096, 23.764], [5.09, 4.282, 17.972], [6.027, 5.595, 23.771], [0.04, 2.577, 19.326], [0.261, 9.118, 19.78], [10.208, 3.87, 21.962], [3.546, 10.199, 17.941], [2.611, 6.453, 21.265], [0.778, 9.094, 23.772], [7.551, 4.31, 21.773], [0.776, 5.596, 23.777], [0.483, 7.495, 18.344], [6.824, 3.186, 18.425], [2.25, 2.097, 25.156], [2.295, 9.954, 19.501], [8.792, 3.845, 25.532], [8.752, 2.101, 23.568], [5.187, 7.102, 21.93], [6.281, 0.488, 18.312], [3.505, 2.103, 23.572], [7.803, 7.037, 21.18], [10.163, 3.846, 24.061], [3.708, 2.612, 21.041], [3.833, 5.93, 18.503], [9.422, 9.053, 21.314], [6.122, 1.129, 16.499], [6.028, 9.095, 23.769], [8.592, 7.297, 15.12], [9.224, 2.644, 17.265], [3.504, 9.094, 23.575], [3.541, 3.845, 25.53], [8.75, 5.595, 23.576], [2.249, 5.594, 25.161], [5.889, 10.116, 20.011], [4.036, 9.292, 20.473], [7.006, 2.452, 21.921], [2.249, 9.094, 25.159], [0.871, 5.594, 21.371], [8.792, 0.348, 25.522], [8.79, 7.346, 25.534], [7.498, 9.094, 25.157], [5.194, 3.669, 21.97], [10.166, 0.346, 24.055], [6.35, 3.844, 25.582], [3.5, 5.595, 23.574], [7.5, 2.097, 25.152], [3.54, 7.345, 25.529], [4.916, 0.346, 24.058], [6.353, 0.348, 25.582], [1.1, 3.844, 25.588], [0.524, 2.187, 21.251], [7.498, 5.594, 25.159], [0.5, 1.256, 15.751], [5.102, 4.159, 14.52], [1.103, 0.347, 25.582], [1.1, 7.348, 25.592], [6.35, 7.346, 25.584], [10.183, 0.371, 21.907], [5.475, 1.162, 21.3], [5.79, 5.536, 19.98], [4.912, 3.845, 24.057], [8.752, 9.092, 23.574], [9.965, 4.835, 15.789], [10.307, 7.301, 21.95], [0.778, 2.098, 23.769], [4.913, 7.344, 24.058], [5.909, 8.144, 19.123], [3.949, 7.194, 20.157], [7.645, 9.7, 20.729], [2.052, 3.65, 21.282], [0.661, 9.998, 15.697], [4.156, 3.098, 19.231], [6.633, 5.903, 17.505], [8.542, 3.151, 18.947], [2.282, 1.087, 20.798], [7.423, 9.337, 13.656], [10.046, 9.667, 14.297], [8.761, 4.788, 19.293], [4.232, 5.185, 16.219], [1.557, 6.745, 16.784], [7.163, 8.655, 16.566], [3.425, 4.714, 13.724], [4.857, 10.395, 15.731], [8.45, 9.263, 15.117], [7.92, 0.396, 15.715], [5.243, 2.906, 16.387], [1.197, 5.495, 12.642], [0.503, 5.961, 19.494], [4.161, 7.975, 16.532], [0.589, 2.12, 17.419], [7.18, 4.516, 15.449], [3.26, 6.501, 16.901], [1.193, 0.605, 18.162], [8.602, 5.456, 14.976], [2.371, 8.003, 18.977], [7.126, 7.517, 17.951], [7.454, 6.472, 11.222], [10.069, 9.045, 16.699], [6.59, 5.872, 21.541], [1.813, 3.28, 17.228]]}, "structure_after_r2SCAN": {"cell_angstrom": [10.5, 10.5, 31.0], "elements": "Si Si O O Si O O Si O Si Si Si O O O O Si Si O O O O Si O O O O O Si O Si O O O O O Si O Si O Si O O O O O O O O O Si O Si Si Si Si O Si O O O O O Si Si O O O O O O Si O Hf O Hf O O O O O O O O O Hf O Hf Hf O O O O O O Hf Hf O Hf Hf O O O O O O Hf Hf O Hf Hf Hf O O Hf O Hf O O Hf O Hf O O Hf Hf O Hf O O O O O O Hf O O O O Hf O Hf O O Ge O O W O O O O O O O O O W O O O O O W O Ge O W O W O O W O", "tags": "011000010001101000101101010110100101011010111000000101110001111011010101222121111121211212211212111121122221112122212222222212112221112211221111111111111111111111111111111111", "positions_angstrom": [[4.136, 7.156, 6.608], [6.586, 9.75, 12.15], [7.664, 3.855, 11.429], [8.192, 3.64, 8.926], [0.783, 10.255, 6.26], [3.46, 0.611, 9.292], [5.888, 6.121, 8.826], [2.816, 5.673, 12.498], [10.328, 5.417, 8.204], [1.398, 2.364, 6.753], [1.23, 7.497, 6.179], [3.632, 9.924, 16.518], [7.729, 9.103, 11.194], [1.045, 3.868, 6.329], [2.604, 2.61, 10.357], [9.166, 0.664, 9.125], [3.33, 0.616, 7.684], [4.938, 7.411, 9.223], [2.251, 9.97, 15.634], [4.761, 0.127, 7.145], [6.066, 5.306, 13.089], [8.658, 5.351, 13.251], [5.347, 4.935, 7.804], [3.654, 1.184, 12.101], [4.253, 4.158, 8.713], [5.232, 8.98, 12.498], [7.31, 9.97, 7.361], [1.156, 6.664, 10.295], [8.569, 7.723, 10.893], [4.71, 5.647, 6.488], [8.906, 3.772, 10.36], [0.608, 2.029, 8.134], [0.932, 1.259, 5.624], [1.076, 0.615, 10.461], [3.703, 7.352, 8.166], [3.325, 5.028, 11.106], [5.804, 9.42, 7.429], [5.096, 3.071, 11.048], [0.214, 6.169, 11.533], [8.168, 1.87, 6.979], [0.034, 1.454, 9.564], [9.794, 10.191, 6.856], [8.729, 7.903, 18.578], [6.319, 0.818, 11.942], [3.152, 7.266, 12.759], [0.265, 6.257, 5.735], [1.03, 7.616, 7.808], [5.348, 8.243, 6.361], [2.071, 10.156, 7.278], [5.714, 8.797, 8.933], [7.937, 3.423, 7.352], [9.955, 2.594, 10.571], [8.584, 0.428, 7.603], [2.714, 0.815, 10.723], [3.778, 3.694, 10.244], [3.824, 8.42, 11.793], [6.418, 3.913, 7.176], [10.377, 4.962, 6.642], [2.784, 7.264, 5.751], [4.466, 7.41, 10.71], [2.884, 9.576, 11.265], [8.161, 2.551, 20.528], [5.366, 2.545, 13.704], [0.256, 6.779, 8.973], [5.083, 1.915, 12.192], [9.741, 5.102, 10.801], [2.973, 2.084, 7.055], [9.335, 7.566, 9.462], [0.846, 8.879, 5.408], [9.768, 7.438, 11.993], [8.918, 4.305, 6.398], [7.343, 5.259, 12.138], [3.45, 0.865, 25.627], [10.07, 7.862, 24.164], [5.936, 2.613, 23.864], [5.028, 4.704, 17.953], [5.933, 6.112, 23.871], [-0.065, 3.006, 19.428], [0.213, 9.589, 19.866], [10.161, 4.361, 22.055], [3.472, 10.597, 17.979], [2.572, 6.913, 21.308], [0.684, 9.611, 23.871], [7.466, 4.797, 21.937], [0.682, 6.113, 23.877], [0.425, 7.948, 18.413], [6.767, 3.674, 18.437], [2.157, 2.613, 25.256], [2.254, 10.418, 19.575], [8.698, 4.361, 25.632], [8.659, 2.618, 23.668], [5.125, 7.6, 22.012], [6.24, 0.933, 18.329], [3.412, 2.62, 23.672], [7.747, 7.505, 21.284], [10.069, 4.362, 24.16], [3.655, 3.101, 21.085], [3.804, 6.377, 18.536], [9.384, 9.559, 21.389], [6.076, 1.486, 16.478], [5.934, 9.612, 23.868], [8.506, 7.635, 15.2], [9.158, 3.051, 17.341], [3.41, 9.61, 23.675], [3.448, 4.362, 25.63], [8.656, 6.112, 23.675], [2.156, 6.111, 25.26], [5.854, 10.602, 20.053], [4.008, 9.76, 20.521], [6.925, 2.945, 22.023], [2.155, 9.611, 25.259], [0.812, 6.095, 21.474], [8.698, 0.865, 25.622], [8.697, 7.862, 25.634], [7.405, 9.611, 25.256], [5.101, 4.17, 22.064], [10.073, 0.863, 24.155], [6.257, 4.361, 25.681], [3.407, 6.112, 23.674], [7.406, 2.613, 25.252], [3.447, 7.862, 25.628], [4.822, 0.863, 24.157], [6.259, 0.864, 25.681], [1.007, 4.361, 25.687], [0.499, 2.684, 21.338], [7.404, 6.111, 25.258], [0.483, 1.664, 15.837], [5.058, 4.343, 14.509], [1.01, 0.863, 25.682], [1.007, 7.864, 25.691], [6.256, 7.863, 25.684], [10.111, 0.881, 22.004], [5.414, 1.648, 21.364], [5.753, 6.003, 20.063], [4.819, 4.362, 24.156], [8.659, 9.608, 23.673], [9.881, 5.185, 15.826], [10.265, 7.818, 22.058], [0.685, 2.614, 23.868], [4.819, 7.86, 24.158], [5.892, 8.61, 19.195], [3.898, 7.658, 20.192], [7.605, 10.187, 20.779], [2.006, 4.15, 21.35], [0.603, 10.404, 15.716], [4.115, 3.575, 19.285], [6.523, 6.351, 17.553], [8.46, 3.598, 19.012], [2.24, 1.572, 20.876], [7.412, 9.583, 13.668], [10.005, 10.042, 14.335], [8.694, 5.23, 19.387], [4.145, 5.552, 16.215], [1.495, 7.144, 16.889], [7.109, 9.093, 16.622], [3.371, 4.782, 13.727], [4.801, 10.751, 15.771], [8.4, 9.604, 15.136], [7.868, 0.758, 15.679], [5.169, 3.25, 16.429], [1.176, 5.592, 12.664], [0.418, 6.45, 19.611], [4.095, 8.361, 16.584], [0.514, 2.556, 17.484], [7.094, 4.897, 15.524], [3.201, 6.877, 16.915], [1.162, 1.098, 18.287], [8.524, 5.786, 14.99], [2.306, 8.46, 19.065], [7.067, 7.948, 18.001], [7.446, 6.569, 11.212], [10.039, 9.466, 16.766], [6.509, 6.359, 21.628], [1.697, 3.767, 17.332]]}, "run_times": ["melt and quench of 2 cells with the learned potential PET-MAD, 64 runs (174 atoms): 2,269 to 6,109 s each on 4 vCPUs (AMD EPYC, Intel Xeon).", "r²SCAN relaxation, 127 runs (174 atoms): 127 to 1,361 s each on 16 vCPUs (AMD EPYC, Intel Xeon).", "HSE06 single point, 4 runs (174 atoms): 421 to 807 s each on 16 vCPUs (AMD EPYC, Intel Xeon)."]}